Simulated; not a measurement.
{"formula": "Na2Ta4O11", "space_group": "R-3c", "property": "relaxed structure and ground state", "method": {"name": "vdW-DF3-opt2", "program": "VASP 6.6.1", "in_general": "The crystal is relaxed with density functional theory in VASP, a plane-wave PAW code, using vdW-DF3-opt2, a nonlocal van der Waals functional, with spin. DFT starts from a learned potential's guess (PET-MAD or PET-OMat) where that lies near the starting structure, and from the starting structure too where the guess goes far. A few collinear magnetic orders are tried wherever a moment survives, and the relaxation keeps the starting symmetry unless such an order lowers it. All this is at 0 K, for perfectly ordered crystals, without zero-point energy, spin–orbit coupling or a Hubbard U. VASP gives the energies, forces and stresses, and our own optimiser moves the atoms and the cell, with the stress corrected for the finite cutoff."}, "structure": {"cell": {"a": 6.221, "c": 36.83}, "sites": [["Na", "12c", 0, 0, 0.1662], ["Ta", "6b", 0, 0, 0], ["Ta", "18e", 0.3647, 0, 0.25], ["O", "12c", 0, 0, 0.0942], ["O", "18e", 0.7503, 0, 0.25], ["O", "36f", 0.0303, 0.2777, 0.5306]], "relaxed_in": "vdW-DF3-opt2", "starting_structure": "a measured one from the Crystallography Open Database", "before_relaxation": {"space_group": "R-3c", "cell": {"a": 6.198, "c": 36.56}, "sites": [["Na", "12c", 0, 0, 0.1676], ["Ta", "6b", 0, 0, 0], ["Ta", "18e", 0.3661, 0, 0.25], ["O", "12c", 0, 0, 0.0939], ["O", "18e", 0.75, 0, 0.25], ["O", "36f", 0.0327, 0.2723, 0.5309]]}}, "values": {"volume_Å3_per_atom": 12.1, "density_g_per_cm3": 7.63, "formation_energy_eV_per_atom": -2.926, "band_gap_eV": 3.54, "least_direct_gap_eV": 3.62, "magnetic_order": "none"}, "measured": ["Measured at 293 K: a = 6.198 Å and c = 36.560 Å (Revue de Chimie Minerale 22, 817, 1985; COD 1518102). The relaxed volume is 1.5% larger. In the measured cell, the relaxed fractional coordinates put every atom within 0.06 Å of its measured place."], "notes_on_the_results": {"notes": ["Relaxed Na₂Ta₄O₁₁: space group R-3c, 34 atoms in the primitive cell, 12.10 Å³ per atom, 7.63 g/cm³", "Neighbours: Na has 7 O (3 at 2.47, 1 at 2.65 and 3 at 2.71 Å). Ta1 has 6 O at 1.99 Å [TaO₆ octahedron]. Ta2 has 7 O (6 at 1.97 to 2.02 and 1 at 2.40 Å) [TaO₇ pentagonal bipyramid]. O1 has 3 Ta at 2.02 Å and 1 Na at 2.65 Å. O2 has 3 Ta (2 at 2.01 and 1 at 2.40 Å, the nearest two 156° apart). O3 has 2 Ta at 1.97 and 1.99 Å (134° apart) and 2 Na at 2.47 and 2.71 Å. The shortest Ta–Ta distance is 3.43 Å, Na–Ta 3.59 Å and Na–Na 3.59 Å.", "Formation energy: −2.926 eV per atom, from bcc Na (space group Im-3m), bcc Ta (space group Im-3m) and O₂ molecules.", "Magnetism: no moments survive from a start with parallel spins.", "Band gap (vdW-DF3-opt2): 3.54 eV, indirect, from Γ to the zone-boundary point k = (0, 0.5, 1). The least direct gap is 3.62 eV, at the zone-boundary point k = (0, 0.5, 1). Here k is in the reciprocal axes of the conventional cell."]}, "run_times": {"this_calculation": ["The learned potential PET-MAD, first guess at the structure, which DFT may not use (34 atoms): 15 s on 4 vCPUs (AMD EPYC).", "VASP, vdW-DF3-opt2 single point, 2 runs (34 atoms): 2.2 min (16 k-points, spin-polarised, light settings) and 2.3 min (50 k-points) on 32 vCPUs.", "The learned potential PET-OMat, finite-difference Hessian to precondition DFT's relaxation (34 atoms): 14 s on 4 vCPUs (Intel Xeon).", "VASP, vdW-DF3-opt2 relaxation (34 atoms, 16 k-points, 3 steps): 7.1 min on 32 vCPUs (AMD EPYC).", "VASP, vdW-DF3-opt2 single point with band energies (34 atoms, 32 k-points, bands at 72 k-points): 14 min on 32 vCPUs (AMD EPYC).", "Together these used 14 vCPU-hours."]}}